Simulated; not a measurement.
{"formula": "BaBiSbO6", "space_group": "P-31c", "property": "Bader charges", "method": {"name": "r²SCAN, with Bader's analysis of the density", "program": "our DFT code", "known_error": "In our tests on over 100 crystals, our DFT code's and VASP's mean charges of an element differed by 0.01 e in the median, and by about 0.3 e at most, in perchlorates, where our DFT code's match a calculation with all the electrons."}, "notes": ["A Bader charge is not an oxidation state: in a salt it's usually smaller, and in an alloy it also counts how the atoms share the space.", "Our own script averages the atoms' charges, and gives any maximum of the density on a bond between two like atoms of a non-metal or metalloid to those atoms.", "The values leave out spin–orbit coupling.", "The remaining notes are on the crystal's structure and ground state.", "The gap in r²SCAN is typically 20 to 30% too narrow, by our tests."], "structure": {"cell": {"a": 5.469, "c": 11.574}, "sites": [["Ba", "2b", 0, 0, 0], ["Bi", "2c", "1/3", "2/3", 0.25], ["Sb", "2d", "2/3", "1/3", 0.25], ["O", "12i", 0.0149, 0.39, 0.6507]], "relaxed_in": "r²SCAN", "starting_structure": "a calculated one from the Alexandria database"}, "values": {"mean_charges_e": {"Ba": 1.71, "Bi": 2.6, "Sb": 3.02, "O": -1.22}, "mean_basin_volumes_Å3": {"Ba": 26.4, "Bi": 12.9, "Sb": 9.2, "O": 16.8}}, "ground_state": {"method": "r²SCAN", "program": "our DFT code", "energy_above_hull_meV_per_atom": 3, "magnetic_order": "none"}, "run_times": {"this_property": ["Our DFT code, r²SCAN single point with Bader charges (18 atoms, 196 k-points): 24 s on 4 vCPUs (AMD EPYC)."]}}